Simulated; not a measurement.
{"formula": "CaPd12B4", "space_group": "Im-3", "property": "electric field gradients and quadrupole couplings", "method": {"name": "r²SCAN", "program": "our DFT code", "known_error": "In our tests on 74 crystals, 83 quadrupole couplings of various elements lay typically 10% from the measured ones, and within 25% four times in five, though small ones can be far off."}, "notes": ["The gradients are for atoms at rest. Vzz is the tensor's principal value of largest size. A coupling is the size of eQVzz/h, for the isotope's tabulated quadrupole moment Q (Stone, IAEA, INDC(NDS)-0833, 2021).", "The gradient at Pd is what is left of large parts that cancel. In our repeats of gradients over 0.3 × 10²¹ V/m² that passed our other checks, our DFT code's and VASP's sizes differed by over a quarter at 3 of 36 sites of Pd and 12 of 55 of Pt."], "caution": "Some of these results are doubtful; see the notes after them.", "structure": {"cell": {"a": 7.837}, "sites": [["Ca", "2a", 0, 0, 0], ["Pd", "24g", 0, 0.1811, 0.3226], ["B", "8c", 0.25, 0.25, 0.25]], "relaxed_in": "r²SCAN", "starting_structure": "a calculated one from the Alexandria database"}, "values": {"sites": {"Ca": {"Vzz_1e21_V_per_m2": 0.0}, "Pd": {"Vzz_1e21_V_per_m2": -2.35, "asymmetry": 0.2, "isotope": "105Pd", "quadrupole_coupling_size_MHz": 37.4, "highest_NQR_line_MHz": 11.1}, "B": {"Vzz_1e21_V_per_m2": 0.09, "asymmetry": 0.0, "Vzz_axis": "along ⟨111⟩", "isotope": "11B", "quadrupole_coupling_size_MHz": 0.087, "highest_NQR_line_MHz": 0.043}}}, "ground_state": {"method": "r²SCAN", "program": "our DFT code", "energy_above_hull_meV_per_atom": 68, "magnetic_order": "none"}, "notes_on_the_results": {"notes": ["Among the atoms of B, Vzz lies along 4 different directions.", "By Löwdin's projections, B's p orbital along the axis of Vzz holds 0.82 electrons, and the two across it 0.83 each on average. These counts move charge from anions to cations, so they compare only between sites with like neighbours, and to about 0.03 electron. In our tests an imbalance of under 0.2 electron followed the gradient poorly.", "At Pd, a coarser mesh of k-points may change the gradient by up to a quarter, or by 0.04 × 10²¹ V/m² where it is small."]}, "run_times": {"this_property": ["Our DFT code, r²SCAN single point with electric field gradients (17 atoms, 864 k-points): 12 s on 16 vCPUs (Intel Xeon).", "Our DFT code, r²SCAN single point with electric field gradients (17 atoms, 8×8×8 k-mesh): 27 s on 4 vCPUs (Intel Xeon).", "Our DFT code, r²SCAN single point (17 atoms, 8×8×8 k-mesh): 45 s on 4 vCPUs (Intel Xeon).", "Together these used 8.0 vCPU-minutes."]}}